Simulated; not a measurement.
{"formula": "SrLa2Au", "space_group": "P4mm", "property": "a calculation that gave no result", "of": {"calculation": "a Mössbauer calculation", "settings": {"element": "Au"}}, "method": {"name": "a Mössbauer calculation, for the crystal as relaxed in r²SCAN", "program": "dft"}, "notes": ["The remaining notes are on the crystal's structure and ground state.", "r²SCAN can give a metal moments that are too large, or that the real one lacks, and can choose the wrong order."], "structure": {"cell": {"a": 3.83, "c": 9.638}, "sites": [["Sr", "1a", 0, 0, 0], ["La", "1a", 0, 0, 0.3811], ["La", "1b", 0.5, 0.5, 0.649], ["Au", "1b", 0.5, 0.5, 0.2097]], "relaxed_in": "r²SCAN", "starting_structure": "a calculated one from the Alexandria database"}, "ground_state": {"method": "r²SCAN", "program": "dft", "energy_above_hull_meV_per_atom": 89, "magnetic_order": "ferromagnetic"}, "notes_on_the_results": {"notes": ["The electrons settled in another state when they were calculated again."]}, "run_times": {"this_calculation": ["r²SCAN single point with electric field gradients, with its SCF unconverged, 2 runs (4 atoms, 7,056 k-points, spin-polarised, 800 eV cutoff): 15 to 25 min each on 16 vCPUs (AMD EPYC).", "r²SCAN single point with electric field gradients, 2 runs (4 atoms, 7,056 k-points, spin-polarised, 800 eV cutoff): 8.2 to 23 min each on 16 vCPUs.", "Together these used 19 vCPU-hours."]}}